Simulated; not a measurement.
{"formula": "Ti4AuZn5", "space_group": "C2/m", "property": "orbital make-up of the electronic states", "method": {"name": "r²SCAN, with Löwdin's projections of the states", "program": "our DFT code", "known_error": "In our tests on 61 crystals, our DFT code and VASP agreed within 0.05 eV on a centre and 1 point on a share nine times in ten, but another choice of orbitals often changes a share by 10 to 60% of itself, and typically moves a centre by 0.1 eV, or by 0.3 for an early metal's d and 0.7 for a metal's p."}, "notes": ["Our DFT code projects the states on free atoms' orbitals, made orthogonal by Löwdin's method, and our own script averages over energy, so counts and shares are approximate.", "A shell's centre is the mean energy of the middle 80% of its filled states, over all its element's atoms, and its marks are the means around their 10% and 90% points. Its count includes its share of the bonds, so a formally empty shell has one too.", "In our tests against measurement (in arXiv:1505.05245 and arXiv:2007.11150), r²SCAN put the d states of Zn and Cd 1.6 to 3.2 eV too high.", "Energies are from the Fermi level, and states are counted down to −12 eV, or −17 for Ti 3d and Zn 3d. A shell may have gaps between its marks, so its centre is a mean and needn't be a level. Weight in a distant band can pull a mark far out, and the centre too.", "Densities of states are of both spins, and are converged to about 5%, except beside narrow peaks and in dips. Those at the Fermi level are averaged over about 0.1 eV, so beside a steep edge they take in its tail.", "The rest of the states lies in shells that aren't named, such as most elements' outer s, or in no orbital, as between the atoms. Most metals' empty p shells aren't projected on, so their neighbours' counts and shares take in part of that weight.", "These states are calculated without spin–orbit coupling, which would split Au 5d.", "The remaining notes are on the crystal's structure and ground state.", "r²SCAN can give a metal moments that are too large, or that the real one lacks, and can choose the wrong order."], "caution": "The crystal's structure or ground state is in some doubt; see the notes after the results.", "structure": {"cell": {"a": 16.317, "b": 3.936, "c": 5.604, "beta": 120.75}, "sites": [["Ti", "4i", 0.2039, 0, 0.2984], ["Ti", "4i", 0.3964, 0, 0.0985], ["Au", "2a", 0, 0, 0], ["Zn", "2c", 0, 0, 0.5], ["Zn", "4i", 0.1986, 0, 0.7972], ["Zn", "4i", 0.401, 0, 0.6042]], "relaxed_in": "r²SCAN", "starting_structure": "a calculated one from the Alexandria database"}, "values": {"filled_shells": {"Ti 3d": {"electrons_per_atom": 3.2, "centre_eV": -1.45, "lower_mark_eV": -4.7, "upper_mark_eV": -0.3}, "Au 5d": {"electrons_per_atom": 9.6, "centre_eV": -5.24, "lower_mark_eV": -6.4, "upper_mark_eV": -3.8}, "Zn 3d": {"electrons_per_atom": 9.9, "centre_eV": -7.33, "lower_mark_eV": -7.7, "upper_mark_eV": -6.9}}, "states_at_the_fermi_level_per_eV_per_atom": 0.59, "mean_states_per_eV_per_atom_in_ranges_from_the_fermi_level": {"−1.5 to 0 eV": 0.73, "−0.3 to 0 eV": 0.65, "0 to 0.3 eV": 0.53, "0 to 1.5 eV": 0.68}, "shares_at_the_fermi_level_percent": {"Ti 3d": 74, "Au 5d": 2, "Zn 3d": 1, "the rest": 22}, "states_at_the_fermi_level_per_eV_per_atom_of_its_element": {"Ti 3d": 1.09, "Au 5d": 0.14, "Zn 3d": 0.016}}, "ground_state": {"method": "r²SCAN", "program": "our DFT code", "energy_above_hull_meV_per_atom": 83, "magnetic_order": "antiferromagnetic", "kind_of_order_is_decided_in_this_method": false}, "notes_on_the_results": {"notes": ["Within 1.5 eV of the Fermi level the density of states, per eV and atom and averaged over about 0.1 eV, is highest (0.94) at −0.85 eV. Within 1.5 eV of the Fermi level it is lowest (0.53) at +0.20 eV.", "The remaining notes are on the crystal's structure and ground state.", "The crystal's relaxation moved far from the starting structure.", "The magnetic order is undecided, since the lowest states are too close to rank with confidence."]}, "run_times": {"this_property": ["Our DFT code, r²SCAN single point with density of states (20 atoms, 189 k-points, 1,020-point k-mesh for the density of states, spin-polarised): 6.8 min on 16 vCPUs (Intel Xeon)."]}}